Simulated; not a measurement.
{"material": "amorphous Dy₀.₉Si₀.₁O₁.₅₅ on SiGe", "family": "amorphous insulators on silicon, germanium and other cubic channels", "design": {"channel": "SiGe", "host": "Dy", "guest": "Si", "share": 0.1, "nitrogen": 0}, "what": "one periodic stack of amorphous Dy₀.₉Si₀.₁O₁.₅₅ and SiGe(001), with two interfaces", "formula": "Dy40Ge44O84Si48", "method": "A stack is periodic, with two abrupt interfaces on SiGe(001), and has no native oxide, interlayer, hydrogen or fixed charge. The insulator has just enough extra anions to take the electrons of the faces' cut bonds. The channel is an unstrained, ordered cell of eight atoms, and not a random alloy. The insulator was melted and quenched between the faces by the learned potential PET-MAD, with every mass set to 25 u, under restraints that keep the channel whole, its back bonds free of anions, the anions apart and the film unpolarised. Then r²SCAN relaxed it for up to about eight steps at one k-point, with the channel's inner planes held, and lined up the two sides by the potentials at their atoms. The insulator's edges are medians over 6 cells of the glass alone, which PET-MAD quenched and r²SCAN relaxed. They are from PBE0 with 1/ε∞ of exact exchange, in one snapshot of PET-MAD's zero-point and 300 K vibrations. The channel's edges are HSE06's at r²SCAN's lattice, with the valence edge raised as spin–orbit coupling raises r²SCAN's. The code is our DFT code, but for the channel's lattice and spin–orbit shift and the glass's ε∞, which are VASP's.", "check_against_measurements": {"summary": "This method failed its check, against internal photoemission from one group on 12 channels and photoemission from seven groups on silicon. Between channels, a change in the insulator's conduction edge over the channel's valence edge was 0.68 eV off (root mean square), where 0.5 was allowed and predicting no change gives 0.70. A change of insulator was 0.69 eV off for electrons, against 0.64, and 0.87 for holes, against 0.92. Without silica, both were about twice as far off as predicting no change. Against internal photoemission, the conduction edges of insulators other than silica lay 0.5 eV too low on silicon, on average, and 0.5 eV too high on germanium. Barriers for holes were 0.7 eV too high on average, and Al₂O₃'s and HfO₂'s on silicon 0.9 to 2.3 eV too high. Nine of the alloy channels weren't compared, SiGe among them. The channel's gap, which the barrier for electrons subtracts, is unchecked, as are the density, the permittivity and the bonds.", "properties": {}}, "known_limit": "Where our DFT code holds a lanthanide's 4f shell in the core, it uses pslibrary's PAW files with an added f projector. That projector was set by agreement with VASP, so a repeat in VASP isn't wholly independent.", "caveats": ["The potential feels no long-range field, and it sets where the ions near the interface end up, and so the interface's dipole. Melting eight pairs again in r²SCAN moved their mean barriers by up to 0.7 eV, and the standard errors leave that out.", "A stack has a gap if r²SCAN gives it over 0.3 eV at its one k-point. The others are averaged in, and the mean is unsound if they are the majority.", "The learned potential treated Dy as Y. DFT has Dy with its 4f shell in the core, so the edges leave out any 4f levels.", "By our own rule, a cell is partly crystallised if its cations' strongest Bragg peak is over half a perfect crystal's. Glassy ones have 0.15 to 0.4 of it, and some lie between.", "The hybrid's gaps of these glasses can miss those of real films by about 2 eV either way. Silica's is 9.9 eV against a measured 8.9 (Afanas'ev and Stesmans, 2000)."], "this_stack": {"electron_barrier_ev": 1.65, "hole_barrier_ev": 3.095, "r2scan_gap_at_one_k_point_ev": 0.906}, "mean_of_all_stacks": {"electron_barrier_ev": 1.924, "hole_barrier_ev": 2.821, "percent_with_a_gap": 100.0}, "partly_crystallised": false, "strongest_bragg_peak_of_the_cations": 0.233, "mean_atom_of_the_channel_faces": {"bonds_to_insulator_anions": 2.125, "bonds_to_insulator_cations": 0.0, "bonds_along_the_face": 0.0, "share_with_under_four_bonds": 0.0}, "largest_force_left_ev_angstrom": 0.07, "quench_ps": 13.8, "structure_from_learned_potential": {"lattice_angstrom": [[11.106, 0.0, 0.0], [0.0, 11.106, 0.0], [0.0, 0.0, 31.249]], "sites_fractional": [["Si", 0.0241, 0.0143, 0.4454], ["Ge", 0.2161, 0.2446, 0.4509], ["Si", 0.9895, 0.4738, 0.4445], ["Ge", 0.2781, 0.7422, 0.4433], ["Si", 0.4702, 0.9665, 0.4444], ["Ge", 0.7727, 0.2713, 0.4373], ["Si", 0.5651, 0.491, 0.4686], ["Ge", 0.7237, 0.7241, 0.444], ["Si", 0.1206, 0.3745, 0.3975], ["Ge", 0.3743, 0.1295, 0.4067], ["Si", 0.1247, 0.8664, 0.4038], ["Ge", 0.4008, 0.5964, 0.4024], ["Si", 0.6155, 0.3878, 0.4028], ["Ge", 0.8865, 0.1182, 0.3974], ["Si", 0.6138, 0.8696, 0.3985], ["Ge", 0.8778, 0.6165, 0.4019], ["Si", 0.0035, 0.2487, 0.3537], ["Ge", 0.2467, 0.0008, 0.3585], ["Si", 0.0014, 0.7482, 0.3577], ["Ge", 0.2498, 0.5037, 0.3561], ["Si", 0.5009, 0.2508, 0.3591], ["Ge", 0.7447, 0.9979, 0.3557], ["Si", 0.496, 0.7414, 0.3551], ["Ge", 0.7447, 0.5006, 0.3557], ["Si", 0.1223, 0.125, 0.311], ["Ge", 0.3778, 0.375, 0.311], ["Si", 0.1223, 0.625, 0.311], ["Ge", 0.3778, 0.875, 0.311], ["Si", 0.6223, 0.125, 0.311], ["Ge", 0.8778, 0.375, 0.311], ["Si", 0.6223, 0.625, 0.311], ["Ge", 0.8778, 0.875, 0.311], ["Si", 0.0027, 0.0, 0.2666], ["Ge", 0.2472, 0.25, 0.2666], ["Si", 0.0027, 0.5, 0.2666], ["Ge", 0.2472, 0.75, 0.2666], ["Si", 0.5027, 0.0, 0.2666], ["Ge", 0.7472, 0.25, 0.2666], ["Si", 0.5027, 0.5, 0.2666], ["Ge", 0.7472, 0.75, 0.2666], ["Si", 0.1223, 0.375, 0.2221], ["Ge", 0.3778, 0.125, 0.2221], ["Si", 0.1223, 0.875, 0.2221], ["Ge", 0.3778, 0.625, 0.2221], ["Si", 0.6223, 0.375, 0.2221], ["Ge", 0.8778, 0.125, 0.2221], ["Si", 0.6223, 0.875, 0.2221], ["Ge", 0.8778, 0.625, 0.2221], ["Si", 0.0027, 0.25, 0.1777], ["Ge", 0.2472, 0.0, 0.1777], ["Si", 0.0027, 0.75, 0.1777], ["Ge", 0.2472, 0.5, 0.1777], ["Si", 0.5027, 0.25, 0.1777], ["Ge", 0.7472, 0.0, 0.1777], ["Si", 0.5027, 0.75, 0.1777], ["Ge", 0.7472, 0.5, 0.1777], ["Si", 0.1223, 0.125, 0.1333], ["Ge", 0.3778, 0.375, 0.1333], ["Si", 0.1223, 0.625, 0.1333], ["Ge", 0.3778, 0.875, 0.1333], ["Si", 0.6223, 0.125, 0.1333], ["Ge", 0.8778, 0.375, 0.1333], ["Si", 0.6223, 0.625, 0.1333], ["Ge", 0.8778, 0.875, 0.1333], ["Si", 0.9987, 0.0034, 0.0856], ["Ge", 0.2473, 0.2479, 0.0858], ["Si", 0.0042, 0.5014, 0.0907], ["Ge", 0.2436, 0.7551, 0.0877], ["Si", 0.4991, 0.002, 0.0856], ["Ge", 0.7375, 0.2574, 0.0929], ["Si", 0.5027, 0.5018, 0.0883], ["Ge", 0.7483, 0.7498, 0.087], ["Si", 0.1155, 0.3783, 0.0447], ["Ge", 0.3799, 0.1324, 0.0361], ["Si", 0.1111, 0.8662, 0.0391], ["Ge", 0.386, 0.639, 0.0442], ["Si", 0.5979, 0.3522, 0.0464], ["Ge", 0.8684, 0.1461, 0.048], ["Si", 0.6202, 0.8719, 0.0414], ["Ge", 0.8849, 0.6219, 0.0454], ["Si", 0.9631, 0.2886, 0.0011], ["Ge", 0.2532, 0.9759, 0.9942], ["Si", 0.0222, 0.7135, 0.9928], ["Ge", 0.2448, 0.5172, 0.0057], ["Si", 0.5176, 0.2171, 0.9766], ["Ge", 0.728, 0.0296, 0.0057], ["Si", 0.4846, 0.7733, 0.9921], ["Ge", 0.7445, 0.4758, 0.0144], ["Dy", 0.7177, 0.6123, 0.543], ["O", 0.503, 0.9056, 0.6257], ["Dy", 0.4038, 0.9938, 0.9095], ["O", 0.2924, 0.1539, 0.6463], ["Si", 0.4545, 0.0094, 0.753], ["O", 0.0282, 0.2111, 0.7805], ["O", 0.2665, 0.4122, 0.6923], ["O", 0.5906, 0.9108, 0.8995], ["O", 0.8335, 0.9929, 0.9671], ["O", 0.0663, 0.5154, 0.7801], ["O", 0.2872, 0.2965, 0.7799], ["O", 0.9432, 0.9704, 0.4856], ["Dy", 0.6716, 0.2952, 0.7143], ["O", 0.2762, 0.6987, 0.7573], ["O", 0.5871, 0.7337, 0.5726], ["Dy", 0.8147, 0.9113, 0.9085], ["Dy", 0.6784, 0.7809, 0.6356], ["Dy", 0.6328, 0.9284, 0.8205], ["O", 0.7994, 0.8717, 0.7929], ["Dy", 0.193, 0.549, 0.9029], ["O", 0.503, 0.8718, 0.7612], ["O", 0.515, 0.0781, 0.7948], ["O", 0.3374, 0.8893, 0.8586], ["O", 0.4757, 0.6538, 0.6632], ["O", 0.8821, 0.5026, 0.5625], ["Dy", 0.1947, 0.126, 0.8035], ["O", 0.7197, 0.1955, 0.4844], ["Dy", 0.9282, 0.3914, 0.7999], ["O", 0.3076, 0.0277, 0.7524], ["O", 0.0235, 0.2184, 0.9625], ["O", 0.5987, 0.6379, 0.4678], ["O", 0.2224, 0.8655, 0.6645], ["Dy", 0.5218, 0.6945, 0.729], ["Dy", 0.3554, 0.7738, 0.6272], ["O", 0.6615, 0.3414, 0.8166], ["O", 0.5795, 0.1263, 0.58], ["Dy", 0.5069, 0.4628, 0.6369], ["O", 0.0482, 0.5127, 0.4892], ["O", 0.5154, 0.2841, 0.664], ["O", 0.109, 0.4295, 0.578], ["Dy", 0.3602, 0.2455, 0.7127], ["O", 0.7355, 0.728, 0.905], ["O", 0.3693, 0.8699, 0.4587], ["O", 0.4718, 0.3405, 0.8776], ["Dy", 0.6474, 0.5417, 0.823], ["O", 0.0066, 0.4718, 0.8982], ["O", 0.682, 0.5551, 0.9709], ["Dy", 0.8142, 0.4021, 0.6258], ["O", 0.7408, 0.9702, 0.5491], ["O", 0.3918, 0.8814, 0.9775], ["O", 0.5914, 0.318, 0.95], ["Dy", 0.2815, 0.4709, 0.5342], ["O", 0.9484, 0.7382, 0.9494], ["Dy", 0.9502, 0.1967, 0.7131], ["O", 0.2325, 0.3374, 0.8946], ["O", 0.5014, 0.0762, 0.7103], ["Dy", 0.1564, 0.8566, 0.7332], ["O", 0.3767, 0.5746, 0.8777], ["Dy", 0.919, 0.8714, 0.5495], ["Dy", 0.7434, 1.0, 0.4816], ["Dy", 0.7993, 0.0898, 0.6086], ["O", 0.3486, 0.1499, 0.8609], ["O", 0.5174, 0.7156, 0.942], ["O", 0.2, 0.3093, 0.5024], ["O", 0.6763, 0.4465, 0.4995], ["Dy", 0.8527, 0.5751, 0.7153], ["O", 0.0548, 0.2225, 0.6536], ["Dy", 0.5346, 0.9169, 0.5544], ["O", 0.0219, 0.0001, 0.7028], ["O", 0.0964, 0.931, 0.7972], ["O", 0.3273, 0.481, 0.9589], ["O", 0.8975, 0.3608, 0.4609], ["Dy", 0.1364, 0.9009, 0.8731], ["O", 0.7127, 0.7281, 0.7063], ["Dy", 0.8441, 0.5626, 0.9263], ["O", 0.9746, 0.7532, 0.7368], ["Dy", 0.4738, 0.2728, 0.8085], ["O", 0.8244, 0.2626, 0.5693], ["O", 0.1146, 0.1187, 0.4611], ["O", 0.8557, 0.3734, 0.7365], ["Si", 0.596, 0.7645, 0.8999], ["O", 0.2174, 0.9799, 0.9379], ["O", 0.4015, 0.1919, 0.9395], ["Dy", 0.8371, 0.9083, 0.7207], ["O", 0.2517, 0.6447, 0.5811], ["Dy", 0.045, 0.2662, 0.8979], ["O", 0.8855, 0.2685, 0.8567], ["O", 0.9465, 0.8724, 0.8622], ["Dy", 0.704, 0.2747, 0.8795], ["O", 0.5044, 0.3315, 0.746], ["O", 0.5434, 0.9973, 0.4882], ["O", 0.84, 0.7284, 0.5909], ["Dy", 0.3544, 0.7096, 0.8281], ["O", 0.6463, 0.4504, 0.5886], ["O", 0.0888, 0.7764, 0.5509], ["Dy", 0.9104, 0.06, 0.8161], ["O", 0.7574, 0.9455, 0.6559], ["O", 0.6922, 0.4717, 0.6798], ["Dy", 0.5121, 0.4958, 0.9283], ["Dy", 0.1183, 0.0341, 0.6427], ["O", 0.1361, 0.6226, 0.9773], ["O", 0.8159, 0.0913, 0.7506], ["Dy", 0.2027, 0.3371, 0.631], ["Dy", 0.9809, 0.3567, 0.5315], ["O", 0.7755, 0.7785, 0.4949], ["O", 0.363, 0.4038, 0.5928], ["O", 0.792, 0.2256, 0.6621], ["O", 0.3257, 0.8569, 0.5593], ["O", 0.6949, 0.4788, 0.8883], ["Dy", 0.9624, 0.7337, 0.8067], ["O", 0.8654, 0.3916, 0.9822], ["O", 0.5997, 0.0944, 0.9741], ["O", 0.9755, 0.0069, 0.5952], ["O", 0.7449, 0.0572, 0.8592], ["O", 0.9443, 0.537, 0.6547], ["Dy", 0.0152, 0.6088, 0.5948], ["Dy", 0.2399, 0.4983, 0.7552], ["Si", 0.3566, 0.2628, 0.8945], ["O", 0.4436, 0.4564, 0.4935], ["O", 0.0828, 0.0988, 0.8614], ["O", 0.1561, 0.7019, 0.8563], ["O", 0.8236, 0.5813, 0.7969], ["Dy", 0.6421, 0.2891, 0.5434], ["Dy", 0.482, 0.1015, 0.639], ["O", 0.2585, 0.6866, 0.4987], ["Si", 0.2315, 0.7519, 0.5448], ["O", 0.4896, 0.5828, 0.7832], ["O", 0.5614, 0.7299, 0.8508]]}, "structure_after_r2scan": {"lattice_angstrom": [[11.106, 0.0, 0.0], [0.0, 11.106, 0.0], [0.0, 0.0, 31.249]], "sites_fractional": [["Si", 0.0315, 0.0123, 0.4445], ["Ge", 0.2209, 0.2432, 0.4488], ["Si", 0.992, 0.4707, 0.443], ["Ge", 0.286, 0.7397, 0.4424], ["Si", 0.4778, 0.9628, 0.4442], ["Ge", 0.7826, 0.2637, 0.4376], ["Si", 0.5873, 0.4835, 0.47], ["Ge", 0.7262, 0.7232, 0.4439], ["Si", 0.1247, 0.3733, 0.3965], ["Ge", 0.3804, 0.1279, 0.4076], ["Si", 0.13, 0.8621, 0.4039], ["Ge", 0.4042, 0.5905, 0.4019], ["Si", 0.6266, 0.3811, 0.4042], ["Ge", 0.891, 0.1123, 0.3967], ["Si", 0.6165, 0.8661, 0.3977], ["Ge", 0.8786, 0.6157, 0.4023], ["Si", 0.0039, 0.2489, 0.3534], ["Ge", 0.2492, 0.0008, 0.3587], ["Si", 0.0018, 0.7483, 0.3576], ["Ge", 0.2504, 0.5042, 0.355], ["Si", 0.5031, 0.2516, 0.3593], ["Ge", 0.7453, 0.9963, 0.3552], ["Si", 0.4944, 0.7393, 0.3548], ["Ge", 0.7459, 0.4998, 0.3556], ["Si", 0.1223, 0.125, 0.311], ["Ge", 0.3778, 0.375, 0.311], ["Si", 0.1223, 0.625, 0.311], ["Ge", 0.3778, 0.875, 0.311], ["Si", 0.6223, 0.125, 0.311], ["Ge", 0.8778, 0.375, 0.311], ["Si", 0.6223, 0.625, 0.311], ["Ge", 0.8778, 0.875, 0.311], ["Si", 0.0027, 0.0, 0.2666], ["Ge", 0.2472, 0.25, 0.2666], ["Si", 0.0027, 0.5, 0.2666], ["Ge", 0.2472, 0.75, 0.2666], ["Si", 0.5027, 0.0, 0.2666], ["Ge", 0.7472, 0.25, 0.2666], ["Si", 0.5027, 0.5, 0.2666], ["Ge", 0.7472, 0.75, 0.2666], ["Si", 0.1223, 0.375, 0.2221], ["Ge", 0.3778, 0.125, 0.2221], ["Si", 0.1223, 0.875, 0.2221], ["Ge", 0.3778, 0.625, 0.2221], ["Si", 0.6223, 0.375, 0.2221], ["Ge", 0.8778, 0.125, 0.2221], ["Si", 0.6223, 0.875, 0.2221], ["Ge", 0.8778, 0.625, 0.2221], ["Si", 0.0027, 0.25, 0.1777], ["Ge", 0.2472, 0.0, 0.1777], ["Si", 0.0027, 0.75, 0.1777], ["Ge", 0.2472, 0.5, 0.1777], ["Si", 0.5027, 0.25, 0.1777], ["Ge", 0.7472, 0.0, 0.1777], ["Si", 0.5027, 0.75, 0.1777], ["Ge", 0.7472, 0.5, 0.1777], ["Si", 0.1223, 0.125, 0.1333], ["Ge", 0.3778, 0.375, 0.1333], ["Si", 0.1223, 0.625, 0.1333], ["Ge", 0.3778, 0.875, 0.1333], ["Si", 0.6223, 0.125, 0.1333], ["Ge", 0.8778, 0.375, 0.1333], ["Si", 0.6223, 0.625, 0.1333], ["Ge", 0.8778, 0.875, 0.1333], ["Si", 0.9993, 0.0025, 0.0857], ["Ge", 0.2494, 0.2466, 0.0856], ["Si", 0.0055, 0.5005, 0.0903], ["Ge", 0.2457, 0.754, 0.0875], ["Si", 0.4988, 0.0015, 0.0854], ["Ge", 0.7397, 0.2556, 0.0928], ["Si", 0.5041, 0.4997, 0.0882], ["Ge", 0.7504, 0.7487, 0.0873], ["Si", 0.1191, 0.3775, 0.0439], ["Ge", 0.3822, 0.1314, 0.0348], ["Si", 0.113, 0.8656, 0.0385], ["Ge", 0.3893, 0.6371, 0.0437], ["Si", 0.6026, 0.3527, 0.0451], ["Ge", 0.8711, 0.1453, 0.0472], ["Si", 0.6234, 0.8712, 0.0416], ["Ge", 0.8873, 0.6226, 0.0444], ["Si", 0.967, 0.2875, 0.0005], ["Ge", 0.2587, 0.974, 0.9947], ["Si", 0.0257, 0.714, 0.9925], ["Ge", 0.2482, 0.5171, 0.0049], ["Si", 0.5256, 0.2195, 0.9776], ["Ge", 0.7305, 0.0282, 0.0054], ["Si", 0.4895, 0.7725, 0.9925], ["Ge", 0.7496, 0.4758, 0.0139], ["Dy", 0.737, 0.6138, 0.5441], ["O", 0.5181, 0.9037, 0.6261], ["Dy", 0.4162, 0.997, 0.9121], ["O", 0.3086, 0.1541, 0.6451], ["Si", 0.4673, 0.0077, 0.7532], ["O", 0.0442, 0.2114, 0.7806], ["O", 0.2904, 0.413, 0.6918], ["O", 0.6019, 0.9099, 0.8991], ["O", 0.8385, 0.9929, 0.9672], ["O", 0.1001, 0.5075, 0.7828], ["O", 0.3051, 0.2923, 0.7786], ["O", 0.9534, 0.9662, 0.4853], ["Dy", 0.6911, 0.2942, 0.7151], ["O", 0.3012, 0.7021, 0.755], ["O", 0.6037, 0.7314, 0.5738], ["Dy", 0.8225, 0.9098, 0.9092], ["Dy", 0.6923, 0.7798, 0.6371], ["Dy", 0.6439, 0.9311, 0.8216], ["O", 0.8119, 0.875, 0.7937], ["Dy", 0.2007, 0.5504, 0.9024], ["O", 0.518, 0.8718, 0.7626], ["O", 0.5274, 0.0795, 0.7943], ["O", 0.35, 0.8911, 0.8607], ["O", 0.4893, 0.6529, 0.6637], ["O", 0.9001, 0.503, 0.5643], ["Dy", 0.2086, 0.1237, 0.8036], ["O", 0.7263, 0.1933, 0.4854], ["Dy", 0.9519, 0.3956, 0.8002], ["O", 0.3204, 0.0233, 0.7525], ["O", 0.0241, 0.2172, 0.961], ["O", 0.6039, 0.6322, 0.4668], ["O", 0.2359, 0.8653, 0.6645], ["Dy", 0.5247, 0.6952, 0.7304], ["Dy", 0.3694, 0.7727, 0.6275], ["O", 0.6733, 0.3433, 0.8169], ["O", 0.6009, 0.1267, 0.5811], ["Dy", 0.5242, 0.4617, 0.6382], ["O", 0.0469, 0.5141, 0.4878], ["O", 0.5357, 0.2814, 0.6646], ["O", 0.1272, 0.4272, 0.5772], ["Dy", 0.3786, 0.2432, 0.7125], ["O", 0.7442, 0.7262, 0.9046], ["O", 0.372, 0.8705, 0.4577], ["O", 0.481, 0.3427, 0.8774], ["Dy", 0.6627, 0.5415, 0.8225], ["O", 0.0137, 0.4715, 0.8968], ["O", 0.6861, 0.5523, 0.9697], ["Dy", 0.8311, 0.402, 0.6261], ["O", 0.7554, 0.9677, 0.5495], ["O", 0.3965, 0.8791, 0.9772], ["O", 0.6012, 0.3154, 0.9485], ["Dy", 0.3024, 0.4655, 0.5346], ["O", 0.9542, 0.7405, 0.9485], ["Dy", 0.9664, 0.1976, 0.7138], ["O", 0.242, 0.3389, 0.8929], ["O", 0.5131, 0.0721, 0.7099], ["Dy", 0.17, 0.8553, 0.7332], ["O", 0.3838, 0.5763, 0.8773], ["Dy", 0.9357, 0.8731, 0.5501], ["Dy", 0.7537, 0.9974, 0.4822], ["Dy", 0.8105, 0.091, 0.608], ["O", 0.3611, 0.1496, 0.8612], ["O", 0.5257, 0.7166, 0.9422], ["O", 0.2133, 0.3122, 0.5001], ["O", 0.7052, 0.4505, 0.4998], ["Dy", 0.8637, 0.5769, 0.7159], ["O", 0.0748, 0.2227, 0.6553], ["Dy", 0.5509, 0.9122, 0.5552], ["O", 0.0353, 0.9999, 0.7027], ["O", 0.109, 0.9307, 0.7973], ["O", 0.3316, 0.4837, 0.9578], ["O", 0.9096, 0.3513, 0.4596], ["Dy", 0.1483, 0.905, 0.8748], ["O", 0.7231, 0.7281, 0.7073], ["Dy", 0.8517, 0.5626, 0.9273], ["O", 0.9879, 0.7555, 0.7376], ["Dy", 0.4881, 0.2722, 0.8086], ["O", 0.8377, 0.2652, 0.5691], ["O", 0.1198, 0.1187, 0.4608], ["O", 0.8745, 0.3762, 0.7372], ["Si", 0.6045, 0.7635, 0.8998], ["O", 0.2271, 0.9824, 0.9381], ["O", 0.4077, 0.197, 0.9399], ["Dy", 0.8506, 0.9105, 0.7212], ["O", 0.269, 0.6402, 0.5811], ["Dy", 0.0558, 0.2677, 0.8976], ["O", 0.8986, 0.2659, 0.8551], ["O", 0.9573, 0.8811, 0.8627], ["Dy", 0.7176, 0.2757, 0.8793], ["O", 0.5211, 0.3306, 0.7458], ["O", 0.553, 0.9884, 0.4882], ["O", 0.857, 0.729, 0.5911], ["Dy", 0.3627, 0.7135, 0.8291], ["O", 0.6636, 0.4532, 0.5896], ["O", 0.1062, 0.7756, 0.5519], ["Dy", 0.922, 0.066, 0.8174], ["O", 0.7715, 0.9456, 0.6561], ["O", 0.7091, 0.47, 0.6803], ["Dy", 0.52, 0.4944, 0.9276], ["Dy", 0.1324, 0.0344, 0.6431], ["O", 0.1387, 0.6222, 0.9766], ["O", 0.8293, 0.094, 0.7504], ["Dy", 0.2208, 0.3372, 0.6314], ["Dy", 0.994, 0.3598, 0.5306], ["O", 0.7799, 0.7775, 0.4947], ["O", 0.3826, 0.3986, 0.593], ["O", 0.8106, 0.2261, 0.6623], ["O", 0.3445, 0.851, 0.5589], ["O", 0.7056, 0.48, 0.8876], ["Dy", 0.9732, 0.744, 0.808], ["O", 0.8703, 0.3912, 0.9815], ["O", 0.6023, 0.092, 0.9736], ["O", 0.9888, 0.0085, 0.5957], ["O", 0.7531, 0.0614, 0.8595], ["O", 0.959, 0.5393, 0.6552], ["Dy", 0.0327, 0.6086, 0.5955], ["Dy", 0.2722, 0.4959, 0.756], ["Si", 0.3663, 0.264, 0.8942], ["O", 0.4739, 0.4385, 0.4984], ["O", 0.0959, 0.1007, 0.861], ["O", 0.1661, 0.7075, 0.8561], ["O", 0.8421, 0.5811, 0.7965], ["Dy", 0.6535, 0.2937, 0.5436], ["Dy", 0.4972, 0.1009, 0.6387], ["O", 0.2727, 0.6809, 0.4985], ["Si", 0.2482, 0.7474, 0.5447], ["O", 0.4975, 0.5751, 0.7834], ["O", 0.5699, 0.7279, 0.8507]]}, "definitions": "The barrier for holes is the channel's valence edge less the insulator's, and that for electrons is the insulator's conduction edge less the channel's. By our own rule, the glass's valence edge passes over one filled level for every 20 anions, which in oxides usually puts it 0.2 to 0.7 eV under the highest, and with nitrogen can put it further. Its conduction edge passes over up to as many empty levels that are spread over fewer than ten atoms.", "run_times": ["r²SCAN and HSE06 on the channel's crystal in our DFT code (8 atoms): 40 s on 16 vCPUs (AMD EPYC).", "melt, quench and vibrations of the glass with PET-MAD, 6 runs (102 atoms): 1,871 to 2,344 s each on 4 vCPUs (AMD EPYC, Intel Xeon).", "r²SCAN relaxation of the glass in our DFT code, 6 runs (102 atoms): 235 to 372 s each on 16 vCPUs (AMD EPYC, Intel Xeon).", "levels of the glass in our DFT code, once with HSE06 and twice with dielectric-dependent PBE0, 6 runs (102 atoms): 291 to 630 s each on 16 vCPUs (AMD EPYC, Intel Xeon).", "melt and quench of the insulator on the channel with PET-MAD, 10 runs (216 atoms): 834 to 1,366 s each on 16 vCPUs (AMD EPYC).", "r²SCAN relaxation of the stack in our DFT code, 10 runs (216 atoms): 158 to 418 s each on 16 vCPUs (AMD EPYC, Intel Xeon)."]}